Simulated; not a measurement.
{"formula": "Tl4SiS4", "space_group": "Cc", "property": "point defect", "of": {"defect": "Br on S's site", "site": ["S", "4a", 0.3523, 0.3484, 0.6271]}, "method": {"name": "HSE06 supercell at one k-point, with the atoms held where r²SCAN+rVV10 left them after a search in PBEsol, and corrected for its size", "program": "VASP 6.6.1, with our DFT code for the band gap and the permittivities, and pydefect 0.10.1 for the correction"}, "notes": ["Charges from +3 to −1 were calculated, in a supercell of 54 atoms whose images lie 11.2 Å apart. There, at one mean-value k-point, away from Γ, VASP relaxed 18 defect structures with PBEsol, and then, with r²SCAN+rVV10, the best at each charge that the defect held. A relaxation stops, often at its first step in the second functional, once it is predicted to gain under 4 meV more in the first or 8 meV in the second, and that gain is counted. One that runs out of steps may have up to 50 meV left. The size correction (after Kumagai and Oba) uses a static permittivity of 20 to 35 by axis. Of three sites it is on the one that is lowest at a charge of +1, by 0.04 and 0.09 eV in PBEsol. Its other charges were started only there, and on another site its levels may differ. Of the four sites that S has, only three were calculated.", "Only the nearest neighbours are listed, so longer bonds may be left out.", "In such a compound of Tl, HSE06's gap may be too wide as well as too narrow, and the levels' depths err with it.", "The remaining notes are on the crystal's structure and ground state.", "The gap in r²SCAN+rVV10 is typically 20 to 30% too narrow, by our tests.", "With spin–orbit coupling a gap in r²SCAN+rVV10 is usually too narrow, so it needn't be nearer the real one than the gap without."], "values": {"host_band_gap_eV": 2.44, "stable_charges": [1, -1], "transition_levels": [{"charges": "+1/-1", "above_valence_band_eV": 1.89, "below_conduction_band_eV": 0.55}]}, "structure": {"cell": {"a": 12.526, "b": 11.184, "c": 7.513, "beta": 112.79}, "sites": [["Tl", "4a", 0, -0.0022, 0], ["Tl", "4a", 0.0902, 0.2909, 0.4738], ["Tl", "4a", 0.1625, 0.374, 0.9953], ["Tl", "4a", 0.2967, 0.1133, 0.9042], ["Si", "4a", 0.3731, 0.2102, 0.4487], ["S", "4a", 0.2066, 0.1475, 0.2644], ["S", "4a", 0.3523, 0.3484, 0.6271], ["S", "4a", 0.456, 0.2779, 0.2709], ["S", "4a", 0.4693, 0.0641, 0.6211]], "relaxed_in": "r²SCAN+rVV10", "starting_structure": "a calculated one from the Materials Project"}, "ground_state": {"method": "r²SCAN+rVV10", "program": "our DFT code", "energy_above_hull_meV_per_atom": 0, "magnetic_order": "none"}, "notes_on_the_results": {"notes": ["VASP then ran HSE06 on four of the defect's structures and on the perfect cell, with the atoms held. Those are the states that were stable in r²SCAN or might become so, and the hybrid hasn't tested any other charge. The valence-band top is the perfect cell's highest level, moved by r²SCAN's step from its k-point to the true top, and the gap of 2.4 eV is HSE06's by our DFT code. These values leave out spin–orbit coupling, which narrows the ground state's gap by 0.27 eV.", "As the Fermi level rises through the gap, the defect's charge goes from +1 to −1. (+1/−1) lies 1.89 eV above the valence-band top and 0.55 eV below the conduction-band bottom. It takes more than one electron at once (negative U), and there the charge 0 lies 0.45 eV higher.", "Counting from the valence-band top, the study from r²SCAN+rVV10's energies, in the same gap, has (+1/−1) at 1.81 eV.", "At a charge of +1, it has 1 Si at 2.40 Å, where S had 1 Si at 2.13 Å. At a charge of −1, it has 6 Tl at 3.04 to 3.52 Å, where S had 1 Si at 2.13 Å and 4 Tl at 2.94 to 3.59 Å (of which 1 Si is now 3.86 Å away), and lies 1.7 Å off the site."], "on_the_method": {"known_error": "Twenty donors' levels were 0.13 eV from measured ones on average, but the eight deeper than 0.1 eV were 0.3 off and the worst 1.2."}}, "run_times": {"this_property": ["Our DFT code, r²SCAN single point (18 atoms, 24 k-points): 22 s on 4 vCPUs (AMD EPYC).", "Our DFT code, r²SCAN single point (18 atoms, 80 k-points): 15 s on 16 vCPUs (AMD EPYC).", "Our DFT code, r²SCAN single point with band energies, 3 runs (18 atoms, 24 k-points): from 13 s (bands at 27 k-points) to 25 s (bands at 68 k-points) on 16 vCPUs (AMD EPYC), summing to 58 s.", "Our DFT code, HSE06 single point with band energies (18 atoms, 3×3×3 k-mesh, bands at 3 k-points): 2.0 min on 16 vCPUs (AMD EPYC).", "Our DFT code, r²SCAN single point with band energies (18 atoms, 36 k-points, bands at 4 k-points): 28 s on 4 vCPUs (Intel Xeon).", "Our DFT code, r²SCAN DFPT Γ-point phonons, permittivity and Born charges with their ground state (18 atoms, 36 k-points, further k-points of its own for the field's response): 93 s on 16 vCPUs (Intel Xeon).", "Our DFT code, r²SCAN DFPT Γ-point phonons with their ground state (18 atoms, 120 k-points): 92 s on 16 vCPUs (AMD EPYC).", "pydefect, finite-size charge corrections, 22 runs: 2 to 4 s each on 4 vCPUs, summing to 50 s.", "Its runs, timed or not, include those on the perfect crystal, and the semilocal search for the defect's structures."]}}